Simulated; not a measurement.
{"formula": "YPt6Sn", "space_group": "P4/mmm", "property": "Bader charges", "method": {"name": "r²SCAN, with Bader's analysis of the density", "program": "our DFT code", "known_error": "In our tests on over 100 crystals, our DFT code's and VASP's mean charges of an element differed by 0.01 e in the median, and by about 0.3 e at most, in perchlorates, where our DFT code's match a calculation with all the electrons."}, "notes": ["Sites are numbered by element in the order of the structure's list, and are given only where an element's atoms differ by 0.05 e or more.", "A Bader charge is not an oxidation state: in a salt it's usually smaller, and in an alloy it also counts how the atoms share the space.", "Our own script averages the atoms' charges, and gives any maximum of the density on a bond between two like atoms of a non-metal or metalloid to those atoms.", "Electrons between the atoms, as in an electride, count as an atom's unless the density has a maximum there.", "The values leave out spin–orbit coupling."], "structure": {"cell": {"a": 4.069, "c": 8.093}, "sites": [["Y", "1a", 0, 0, 0], ["Pt", "1c", 0.5, 0.5, 0], ["Pt", "1d", 0.5, 0.5, 0.5], ["Pt", "4i", 0, 0.5, 0.2561], ["Sn", "1b", 0, 0, 0.5]], "relaxed_in": "r²SCAN", "starting_structure": "a calculated one from the Alexandria database"}, "values": {"mean_charges_e": {"Y": 1.81, "Pt": -0.51, "Sn": 1.24}, "charges_of_unlike_sites_e": {"Pt1": -0.59, "Pt2": -0.41, "Pt3": -0.51}, "mean_basin_volumes_Å3": {"Y": 12.1, "Pt": 18.1, "Sn": 13.6}}, "ground_state": {"method": "r²SCAN", "program": "our DFT code", "energy_above_hull_meV_per_atom": 1, "magnetic_order": "none"}, "run_times": {"this_property": ["Our DFT code, r²SCAN single point with Bader charges (8 atoms, 648 k-points): 24 s on 4 vCPUs (AMD EPYC)."]}}